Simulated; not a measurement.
{"material": "GaAs₀.₁₈₇₅P₀.₈₁₂₅/ZnS₀.₃₇₅Se₀.₆₂₅ on ZnS₀.₉₃₇₅Te₀.₀₆₂₅(110)", "family": "junctions between semiconductors of different families", "design": {"substrate": "ZnS0.9375Te0.0625", "face": "110", "first": "GaAs0.1875P0.8125", "second": "ZnS0.375Se0.625"}, "junction": "GaAs₀.₁₈₇₅P₀.₈₁₂₅/ZnS₀.₃₇₅Se₀.₆₂₅ on ZnS₀.₉₃₇₅Te₀.₀₆₂₅(110)", "substrate": "ZnS0.9375Te0.0625", "face": "110", "method": "VASP. Each layer is strained to the substrate's lattice and relaxed in r²SCAN+rVV10. Its band edges are HSE06's, plus the shift that spin–orbit coupling gives the valence edge in r²SCAN. A superlattice of the two, relaxed in r²SCAN, lines them up. An alloy's conduction edge is the centre of its lowest unfolded valley. Its valence edge comes from the centre of its cell's three top levels, split again by the standard three-band formula, with its parents' calculated splitting under this strain and the cell's own strength of spin–orbit coupling.", "check_against_measurements": {"summary": "Against 14 measured junctions between families, the barrier for holes missed by 0.38 eV on average and by up to 0.75. Ten have germanium or its tin alloy as one side, six of them from one laboratory, and all ten steps came out too large in size. Only two join a III–V to a II–VI, and both came out about 0.2 eV too small. The other two, with silicon and copper chloride, came out 0.6 eV too small, and silicon-rich layers were left out of these rules after that was seen. Ten were measured on (001), where the offset depends on the interface's make-up, and all were calculated on (110). Barriers for electrons missed by 0.34 on average, their changes were no better than predicting none, and the gaps weren't scored.", "properties": {"barrier for holes": {"bar": "missed, with values 0.38 eV off on average against a bar of 0.34, though its error in a change is 0.17 where predicting no change has 0.49", "least_change_taken_as_resolved": "0.65 eV"}}, "failed": {"barrier for electrons": "an error in a change of 0.34 eV, against a bar of 0.17 and 0.33 for predicting no change"}}, "limits": "The atoms are at rest and the interfaces abrupt. Each layer is taken as coherent and uniform, whether or not it could be grown so. This method's gaps are mostly too small, by up to about 0.3 eV in cubic III–V compounds, 0.5 in cubic II–VI ones and 0.9 in ZnO, so it can close a narrow gap that is really open. Real interfaces between families mix and dope each other, which is left out. Against the centre of the top levels in cells of 256 atoms, in r²SCAN without spin–orbit coupling, an alloy's valence edge was mostly within 0.04 eV, but up to 0.12 too low in alloys of very unlike anions, whose highest, partly localised level lay up to 0.18 above it. The small cell also mixes the valleys, so the conduction edge can lie 0.3 eV above the cell's lowest level, and is then uncertain by about 0.1.", "definition": "A barrier is the step in energy that a carrier meets in passing from the first layer into the second, as the mean of the superlattice's two interfaces. For electrons it is the second layer's conduction edge less the first's, and for holes the first layer's valence edge less the second's.", "barriers_eV": {"HSE06": {"electrons": 0.019, "holes": 0.695}, "HSE06 with spin–orbit coupling": {"electrons": 0.019, "holes": 0.66}}, "alignment_as_calculated": "of type I, with both carriers in the first layer, though its smaller barrier is near enough to zero for the method's error to change the type", "first_layer": {"material": "GaAs0.1875P0.8125", "cell": "one special quasirandom structure of 32 atoms", "unstrained_a_by_Vegards_law_A": 5.476, "mean_strain_in_plane_percent": -1.1, "strain_along_growth_axis_percent": 0.56, "mean_tensile_stress_in_plane_GPa": -2.1, "mean_bond_lengths_A": {"Ga–As": 2.409, "Ga–P": 2.347}, "band_gap_eV": {"HSE06": 1.992, "HSE06 with spin–orbit coupling": 1.958}, "HSE06_valleys_above_conduction_edge_eV": {"X": [0.13, 0.13, 0.0], "Δ": [0.11, 0.12, 0.01], "L": [0.44, 0.44, 0.26, 0.26], "Γ": [0.64]}, "splitting_of_top_two_valence_bands_from_its_parents_under_this_strain_eV": 0.063, "small_cells_own_highest_level_above_the_valence_edge_eV": -0.002, "structure_before_relaxing": {"cell_A": [[7.659, 0.0, 0.0], [0.0, 10.832, 0.0], [0.0, 0.0, 7.796]], "symbols": ["Ga", "As", "Ga", "As", "Ga", "P", "Ga", "P", "Ga", "As", "Ga", "P", "Ga", "P", "Ga", "P", "Ga", "P", "Ga", "P", "Ga", "P", "Ga", "P", "Ga", "P", "Ga", "P", "Ga", "P", "Ga", "P"], "positions_A": [[0.0, 0.0, 0.974], [0.0, 1.354, 2.923], [1.915, 2.708, 2.923], [1.915, 4.062, 0.974], [0.0, 0.0, 4.872], [0.0, 1.354, 6.821], [1.915, 2.708, 6.821], [1.915, 4.062, 4.872], [0.0, 5.416, 0.974], [0.0, 6.77, 2.923], [1.915, 8.124, 2.923], [1.915, 9.478, 0.974], [0.0, 5.416, 4.872], [0.0, 6.77, 6.821], [1.915, 8.124, 6.821], [1.915, 9.478, 4.872], [3.83, 0.0, 0.974], [3.83, 1.354, 2.923], [5.745, 2.708, 2.923], [5.745, 4.062, 0.974], [3.83, 0.0, 4.872], [3.83, 1.354, 6.821], [5.745, 2.708, 6.821], [5.745, 4.062, 4.872], [3.83, 5.416, 0.974], [3.83, 6.77, 2.923], [5.745, 8.124, 2.923], [5.745, 9.478, 0.974], [3.83, 5.416, 4.872], [3.83, 6.77, 6.821], [5.745, 8.124, 6.821], [5.745, 9.478, 4.872]]}, "structure_after_relaxing": {"cell_A": [[7.659, 0.0, 0.0], [0.0, 10.832, 0.0], [0.0, 0.0, 7.788]], "symbols": ["Ga", "As", "Ga", "As", "Ga", "P", "Ga", "P", "Ga", "As", "Ga", "P", "Ga", "P", "Ga", "P", "Ga", "P", "Ga", "P", "Ga", "P", "Ga", "P", "Ga", "P", "Ga", "P", "Ga", "P", "Ga", "P"], "positions_A": [[0.001, -0.029, 0.929], [-0.007, 1.334, 2.927], [1.957, 2.714, 2.967], [1.928, 4.054, 0.96], [-0.007, -0.04, 4.911], [-0.008, 1.338, 6.807], [1.924, 2.668, 6.77], [1.93, 4.059, 4.883], [-0.044, 5.423, 0.928], [-0.006, 6.772, 2.927], [1.956, 8.165, 2.92], [1.93, 9.471, 0.959], [-0.003, 5.387, 4.912], [-0.007, 6.778, 6.806], [1.925, 8.12, 6.814], [1.929, 9.471, 4.881], [3.829, 0.017, 0.966], [3.838, 1.337, 2.928], [5.704, 2.749, 2.922], [5.728, 4.054, 0.959], [3.837, 0.007, 4.875], [3.837, 1.335, 6.807], [5.734, 2.703, 6.812], [5.73, 4.055, 4.881], [3.87, 5.47, 0.966], [3.837, 6.776, 2.928], [5.704, 8.176, 2.926], [5.73, 9.473, 0.959], [3.833, 5.434, 4.876], [3.837, 6.774, 6.808], [5.734, 8.131, 6.808], [5.73, 9.471, 4.881]]}}, "second_layer": {"material": "ZnS0.375Se0.625", "cell": "one special quasirandom structure of 32 atoms", "unstrained_a_by_Vegards_law_A": 5.544, "mean_strain_in_plane_percent": -2.31, "strain_along_growth_axis_percent": 1.87, "mean_tensile_stress_in_plane_GPa": -3.1, "mean_bond_lengths_A": {"Zn–S": 2.323, "Zn–Se": 2.415}, "band_gap_eV": {"HSE06": 2.706, "HSE06 with spin–orbit coupling": 2.637}, "HSE06_valleys_above_conduction_edge_eV": {"Γ": [0.0], "X": [1.09, 1.09, 0.84], "L": [1.34, 1.35, 0.97, 0.97], "Δ": [1.22, 1.22, 0.98]}, "splitting_of_top_two_valence_bands_from_its_parents_under_this_strain_eV": 0.124, "small_cells_own_highest_level_above_the_valence_edge_eV": 0.023, "structure_before_relaxing": {"cell_A": [[7.659, 0.0, 0.0], [0.0, 10.832, 0.0], [0.0, 0.0, 7.951]], "symbols": ["Zn", "S", "Zn", "S", "Zn", "Se", "Zn", "S", "Zn", "Se", "Zn", "Se", "Zn", "Se", "Zn", "S", "Zn", "S", "Zn", "Se", "Zn", "Se", "Zn", "S", "Zn", "Se", "Zn", "Se", "Zn", "Se", "Zn", "Se"], "positions_A": [[0.0, 0.0, 0.994], [0.0, 1.354, 2.982], [1.915, 2.708, 2.982], [1.915, 4.062, 0.994], [0.0, 0.0, 4.969], [0.0, 1.354, 6.957], [1.915, 2.708, 6.957], [1.915, 4.062, 4.969], [0.0, 5.416, 0.994], [0.0, 6.77, 2.982], [1.915, 8.124, 2.982], [1.915, 9.478, 0.994], [0.0, 5.416, 4.969], [0.0, 6.77, 6.957], [1.915, 8.124, 6.957], [1.915, 9.478, 4.969], [3.83, 0.0, 0.994], [3.83, 1.354, 2.982], [5.745, 2.708, 2.982], [5.745, 4.062, 0.994], [3.83, 0.0, 4.969], [3.83, 1.354, 6.957], [5.745, 2.708, 6.957], [5.745, 4.062, 4.969], [3.83, 5.416, 0.994], [3.83, 6.77, 2.982], [5.745, 8.124, 2.982], [5.745, 9.478, 0.994], [3.83, 5.416, 4.969], [3.83, 6.77, 6.957], [5.745, 8.124, 6.957], [5.745, 9.478, 4.969]]}, "structure_after_relaxing": {"cell_A": [[7.659, 0.0, 0.0], [0.0, 10.832, 0.0], [0.0, 0.0, 7.987]], "symbols": ["Zn", "S", "Zn", "S", "Zn", "Se", "Zn", "S", "Zn", "Se", "Zn", "Se", "Zn", "Se", "Zn", "S", "Zn", "S", "Zn", "Se", "Zn", "Se", "Zn", "S", "Zn", "Se", "Zn", "Se", "Zn", "Se", "Zn", "Se"], "positions_A": [[0.005, 0.114, 1.066], [0.021, 1.377, 3.017], [1.915, 2.726, 2.998], [1.915, 3.996, 1.021], [0.066, 0.048, 4.927], [0.021, 1.359, 6.97], [1.915, 2.833, 6.988], [1.915, 4.001, 4.97], [0.068, 5.377, 1.003], [0.021, 6.709, 3.016], [1.915, 8.185, 3.064], [1.915, 9.486, 1.014], [0.003, 5.309, 4.987], [0.022, 6.714, 6.968], [1.915, 8.215, 6.917], [1.915, 9.498, 4.972], [3.825, 0.114, 1.066], [3.809, 1.377, 3.017], [5.745, 2.66, 3.061], [5.745, 4.002, 1.021], [3.764, 0.048, 4.927], [3.809, 1.359, 6.97], [5.745, 2.769, 6.92], [5.745, 4.007, 4.965], [3.762, 5.377, 1.003], [3.808, 6.709, 3.016], [5.745, 8.119, 2.995], [5.745, 9.495, 1.014], [3.827, 5.309, 4.987], [3.807, 6.714, 6.968], [5.745, 8.144, 6.987], [5.745, 9.498, 4.975]]}}, "superlattice_before_relaxing": {"cell_A": [[7.659, 0.0, 0.0], [0.0, 10.832, 0.0], [0.0, 0.0, 31.549]], "symbols": ["Ga", "As", "Ga", "As", "Ga", "P", "Ga", "P", "Ga", "As", "Ga", "P", "Ga", "P", "Ga", "P", "Ga", "P", "Ga", "P", "Ga", "P", "Ga", "P", "Ga", "P", "Ga", "P", "Ga", "P", "Ga", "P", "Ga", "As", "Ga", "As", "Ga", "P", "Ga", "P", "Ga", "As", "Ga", "P", "Ga", "P", "Ga", "P", "Ga", "P", "Ga", "P", "Ga", "P", "Ga", "P", "Ga", "P", "Ga", "P", "Ga", "P", "Ga", "P", "Zn", "S", "Zn", "S", "Zn", "Se", "Zn", "S", "Zn", "Se", "Zn", "Se", "Zn", "Se", "Zn", "S", "Zn", "S", "Zn", "Se", "Zn", "Se", "Zn", "S", "Zn", "Se", "Zn", "Se", "Zn", "Se", "Zn", "Se", "Zn", "S", "Zn", "S", "Zn", "Se", "Zn", "S", "Zn", "Se", "Zn", "Se", "Zn", "Se", "Zn", "S", "Zn", "S", "Zn", "Se", "Zn", "Se", "Zn", "S", "Zn", "Se", "Zn", "Se", "Zn", "Se", "Zn", "Se"], "positions_A": [[0.001, 10.803, 0.929], [7.653, 1.334, 2.927], [1.957, 2.714, 2.967], [1.928, 4.054, 0.96], [7.653, 10.792, 4.911], [7.651, 1.338, 6.807], [1.924, 2.668, 6.77], [1.93, 4.059, 4.883], [7.616, 5.423, 0.928], [7.653, 6.772, 2.927], [1.956, 8.165, 2.92], [1.93, 9.471, 0.959], [7.657, 5.387, 4.912], [7.652, 6.778, 6.806], [1.925, 8.12, 6.814], [1.929, 9.471, 4.881], [3.829, 0.017, 0.966], [3.838, 1.337, 2.928], [5.704, 2.749, 2.922], [5.728, 4.054, 0.959], [3.837, 0.007, 4.875], [3.837, 1.335, 6.807], [5.734, 2.703, 6.812], [5.73, 4.055, 4.881], [3.87, 5.47, 0.966], [3.837, 6.776, 2.928], [5.704, 8.176, 2.926], [5.73, 9.473, 0.959], [3.833, 5.434, 4.876], [3.837, 6.774, 6.808], [5.734, 8.131, 6.808], [5.73, 9.471, 4.881], [0.001, 10.803, 8.716], [7.653, 1.334, 10.714], [1.957, 2.714, 10.754], [1.928, 4.054, 8.748], [7.653, 10.792, 12.699], [7.651, 1.338, 14.594], [1.924, 2.668, 14.558], [1.93, 4.059, 12.671], [7.616, 5.423, 8.716], [7.653, 6.772, 10.715], [1.956, 8.165, 10.707], [1.93, 9.471, 8.747], [7.657, 5.387, 12.699], [7.652, 6.778, 14.594], [1.925, 8.12, 14.602], [1.929, 9.471, 12.669], [3.829, 0.017, 8.753], [3.838, 1.337, 10.715], [5.704, 2.749, 10.709], [5.728, 4.054, 8.747], [3.837, 0.007, 12.663], [3.837, 1.335, 14.595], [5.734, 2.703, 14.599], [5.73, 4.055, 12.669], [3.87, 5.47, 8.754], [3.837, 6.776, 10.715], [5.704, 8.176, 10.714], [5.73, 9.473, 8.747], [3.833, 5.434, 12.664], [3.837, 6.774, 14.595], [5.734, 8.131, 14.595], [5.73, 9.471, 12.669], [0.005, 0.114, 16.641], [0.021, 1.377, 18.592], [1.915, 2.726, 18.573], [1.915, 3.996, 16.596], [0.066, 0.048, 20.502], [0.021, 1.359, 22.545], [1.915, 2.833, 22.563], [1.915, 4.001, 20.545], [0.068, 5.377, 16.578], [0.021, 6.709, 18.591], [1.915, 8.185, 18.639], [1.915, 9.486, 16.589], [0.003, 5.309, 20.562], [0.022, 6.714, 22.543], [1.915, 8.215, 22.492], [1.915, 9.498, 20.548], [3.825, 0.114, 16.641], [3.809, 1.377, 18.592], [5.745, 2.66, 18.636], [5.745, 4.002, 16.596], [3.764, 0.048, 20.502], [3.809, 1.359, 22.545], [5.745, 2.769, 22.495], [5.745, 4.007, 20.541], [3.762, 5.377, 16.578], [3.808, 6.709, 18.591], [5.745, 8.119, 18.571], [5.745, 9.495, 16.589], [3.827, 5.309, 20.562], [3.807, 6.714, 22.543], [5.745, 8.144, 22.562], [5.745, 9.498, 20.551], [0.005, 0.114, 24.628], [0.021, 1.377, 26.579], [1.915, 2.726, 26.56], [1.915, 3.996, 24.583], [0.066, 0.048, 28.489], [0.021, 1.359, 30.532], [1.915, 2.833, 30.55], [1.915, 4.001, 28.531], [0.068, 5.377, 24.565], [0.021, 6.709, 26.578], [1.915, 8.185, 26.626], [1.915, 9.486, 24.576], [0.003, 5.309, 28.548], [0.022, 6.714, 30.53], [1.915, 8.215, 30.479], [1.915, 9.498, 28.534], [3.825, 0.114, 24.628], [3.809, 1.377, 26.579], [5.745, 2.66, 26.623], [5.745, 4.002, 24.583], [3.764, 0.048, 28.489], [3.809, 1.359, 30.532], [5.745, 2.769, 30.482], [5.745, 4.007, 28.527], [3.762, 5.377, 24.565], [3.808, 6.709, 26.578], [5.745, 8.119, 26.557], [5.745, 9.495, 24.576], [3.827, 5.309, 28.548], [3.807, 6.714, 30.53], [5.745, 8.144, 30.549], [5.745, 9.498, 28.537]]}, "superlattice_after_relaxing": {"cell_A": [[7.659, 0.0, 0.0], [0.0, 10.832, 0.0], [0.0, 0.0, 31.549]], "symbols": ["Ga", "As", "Ga", "As", "Ga", "P", "Ga", "P", "Ga", "As", "Ga", "P", "Ga", "P", "Ga", "P", "Ga", "P", "Ga", "P", "Ga", "P", "Ga", "P", "Ga", "P", "Ga", "P", "Ga", "P", "Ga", "P", "Ga", "As", "Ga", "As", "Ga", "P", "Ga", "P", "Ga", "As", "Ga", "P", "Ga", "P", "Ga", "P", "Ga", "P", "Ga", "P", "Ga", "P", "Ga", "P", "Ga", "P", "Ga", "P", "Ga", "P", "Ga", "P", "Zn", "S", "Zn", "S", "Zn", "Se", "Zn", "S", "Zn", "Se", "Zn", "Se", "Zn", "Se", "Zn", "S", "Zn", "S", "Zn", "Se", "Zn", "Se", "Zn", "S", "Zn", "Se", "Zn", "Se", "Zn", "Se", "Zn", "Se", "Zn", "S", "Zn", "S", "Zn", "Se", "Zn", "S", "Zn", "Se", "Zn", "Se", "Zn", "Se", "Zn", "S", "Zn", "S", "Zn", "Se", "Zn", "Se", "Zn", "S", "Zn", "Se", "Zn", "Se", "Zn", "Se", "Zn", "Se"], "positions_A": [[0.003, 10.794, 1.014], [7.651, 1.416, 2.937], [1.956, 2.793, 2.969], [1.934, 4.083, 0.936], [7.652, 10.869, 4.924], [7.651, 1.413, 6.821], [1.923, 2.741, 6.792], [1.928, 4.127, 4.898], [7.627, 5.422, 1.022], [7.655, 6.857, 2.948], [1.955, 8.248, 2.934], [1.934, 9.507, 0.954], [7.658, 5.459, 4.926], [7.654, 6.848, 6.819], [1.924, 8.194, 6.825], [1.928, 9.548, 4.896], [3.826, 0.021, 1.058], [3.838, 1.419, 2.951], [5.703, 2.83, 2.931], [5.722, 4.111, 0.966], [3.838, 0.079, 4.895], [3.837, 1.411, 6.823], [5.734, 2.777, 6.825], [5.731, 4.128, 4.896], [3.859, 5.484, 1.065], [3.834, 6.861, 2.959], [5.703, 8.253, 2.952], [5.725, 9.511, 0.976], [3.831, 5.502, 4.895], [3.835, 6.846, 6.821], [5.735, 8.201, 6.828], [5.731, 9.545, 4.906], [0.001, 10.877, 8.731], [7.649, 1.396, 10.737], [1.956, 2.773, 10.788], [1.928, 4.12, 8.779], [7.66, 10.861, 12.732], [7.667, 1.401, 14.628], [1.922, 2.723, 14.568], [1.932, 4.139, 12.7], [7.617, 5.493, 8.728], [7.653, 6.848, 10.721], [1.956, 8.238, 10.709], [1.929, 9.547, 8.755], [7.66, 5.46, 12.701], [7.669, 6.784, 14.626], [1.921, 8.11, 14.527], [1.932, 9.543, 12.672], [3.83, 0.089, 8.766], [3.841, 1.4, 10.732], [5.704, 2.817, 10.716], [5.729, 4.126, 8.758], [3.832, 0.082, 12.689], [3.824, 1.396, 14.624], [5.74, 2.694, 14.509], [5.729, 4.139, 12.662], [3.87, 5.539, 8.764], [3.839, 6.854, 10.715], [5.706, 8.255, 10.73], [5.731, 9.548, 8.763], [3.83, 5.515, 12.656], [3.821, 6.78, 14.62], [5.74, 8.091, 14.543], [5.73, 9.539, 12.7], [0.003, 0.129, 16.555], [0.022, 1.306, 18.581], [1.916, 2.656, 18.565], [1.913, 3.957, 16.582], [0.061, -0.031, 20.48], [0.018, 1.278, 22.53], [1.916, 2.747, 22.54], [1.917, 3.93, 20.531], [0.07, 5.4, 16.476], [0.027, 6.623, 18.576], [1.917, 8.101, 18.643], [1.913, 9.45, 16.606], [0.004, 5.235, 20.551], [0.021, 6.644, 22.53], [1.916, 8.14, 22.478], [1.916, 9.426, 20.537], [3.829, 0.116, 16.546], [3.809, 1.303, 18.572], [5.744, 2.584, 18.636], [5.748, 3.973, 16.602], [3.769, -0.028, 20.476], [3.811, 1.276, 22.53], [5.743, 2.691, 22.487], [5.744, 3.935, 20.534], [3.761, 5.388, 16.463], [3.805, 6.621, 18.564], [5.745, 8.02, 18.558], [5.749, 9.452, 16.593], [3.827, 5.24, 20.545], [3.809, 6.642, 22.529], [5.744, 8.074, 22.544], [5.744, 9.418, 20.525], [0.005, 0.032, 24.615], [0.02, 1.314, 26.554], [1.914, 2.666, 26.521], [1.915, 3.929, 24.549], [0.056, -0.031, 28.444], [-0.012, 1.296, 30.496], [1.92, 2.754, 30.505], [1.911, 3.926, 28.489], [0.066, 5.307, 24.551], [0.026, 6.63, 26.57], [1.913, 8.116, 26.632], [1.915, 9.405, 24.571], [-0.003, 5.234, 28.544], [0.002, 6.719, 30.489], [1.923, 8.234, 30.562], [1.911, 9.432, 28.531], [3.823, 0.034, 24.619], [3.808, 1.314, 26.561], [5.744, 2.596, 26.624], [5.743, 3.932, 24.574], [3.774, -0.045, 28.447], [3.839, 1.29, 30.499], [5.734, 2.807, 30.602], [5.747, 3.921, 28.544], [3.762, 5.31, 24.555], [3.802, 6.629, 26.578], [5.743, 8.026, 26.537], [5.743, 9.416, 24.563], [3.832, 5.22, 28.547], [3.827, 6.714, 30.491], [5.736, 8.204, 30.619], [5.747, 9.418, 28.504]]}, "run_times": ["r²SCAN+rVV10 relaxation of a strained layer in VASP, 2 runs (32 atoms): 1,094 to 1,515 s each on 16 vCPUs (AMD EPYC).", "r²SCAN and HSE06 levels of a strained layer in VASP, 2 runs (32 atoms): 1,511 to 2,212 s each on 16 vCPUs (AMD EPYC).", "r²SCAN levels of a strained layer, without and with spin–orbit coupling, in VASP, 2 runs (32 atoms): 452 to 640 s each on 16 vCPUs (AMD EPYC).", "r²SCAN relaxation of the superlattice in VASP, 2 runs (128 atoms): 3,405 to 4,911 s each on 60 vCPUs (AMD EPYC)."]}